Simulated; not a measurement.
{"formula": "Mo2Sb2O11", "space_group": "R-3m", "property": "Seebeck coefficient against doping and temperature", "of": {"carriers": "electrons"}, "method": {"name": "Boltzmann equation at a constant relaxation time, on HSE06's bands with spin–orbit coupling, as our own script fitted them to its levels and r²SCAN's", "program": "The DFT code and BoltzTraP2 26.3.1", "known_error": "In our only tests with gaps over 1 eV in r²SCAN, on three oxides and TiCoSb, whose gaps reach 2.2 eV, it fell short of all 14 measured coefficients, typically by a third. Our checks add no k-points between the lines that a note describes, so a value can occasionally be off by several times what they show, above all where many bands cross near an edge, as in a supercell."}, "notes": ["Each mass is that of one parabolic band with as many electrons and the same conductivity or Seebeck coefficient.", "While one sign of carrier conducts, the coefficient depends on how the relaxation time changes with energy, and not on its length. The second set of values has scattering in proportion to the density of states, which in doped crystals missed measurements by more, nearly always falling short, and sometimes had the wrong sign.", "The highest power factor is sought among the dopings of 10¹⁷ to 10²¹ per cm³ that give the coefficient the carriers' own sign, and leave the Fermi level within 0.5 eV of the gap.", "Doping only moves the Fermi level in the static crystal's bands, which is crude at 10²¹ per cm³. Phonon drag and polarons are left out, and whether the crystal can be so doped or so heated isn't calculated.", "The remaining notes are on the crystal's structure and ground state.", "The gap in r²SCAN+rVV10 is typically 20 to 30% too narrow, by our tests."], "caution": "Some of these results are doubtful; see the notes after them.", "structure": {"cell": {"a": 5.604, "c": 24.797}, "sites": [["Mo", "6c", 0, 0, 0.3858], ["Sb", "6c", 0, 0, 0.1273], ["O", "6c", 0, 0, 0.3174], ["O", "9d", 0.5, 0, 0.5], ["O", "18h", 0.1592, 0.8408, 0.0756]], "relaxed_in": "r²SCAN+rVV10", "starting_structure": "a calculated one from the Open Quantum Materials Database"}, "values": {"net_doping_per_cm3": [1e+18, 1e+19, 1e+20, 1e+21], "seebeck_coefficient_microvolt_per_K": {"300 K": [-542, -344, -149, -45], "600 K": [-616, -418, -223, -89], "900 K": [-677, -479, -284, -122]}, "seebeck_coefficient_with_scattering_by_density_of_states_microvolt_per_K": {"300 K": [-525, -327, -132, 40], "600 K": [-580, -382, -183, 1], "900 K": [-623, -424, -226, -44]}, "seebeck_coefficient_by_axis_microvolt_per_K": {"a": {"300 K": [-542, -343, -148, -38], "600 K": [-613, -415, -220, -82], "900 K": [-672, -474, -279, -117]}, "c": {"300 K": [null, null, null, -192], "600 K": [-879, -680, -473, -204], "900 K": [-835, -636, -432, -196]}}, "conductivity_over_relaxation_time_1e18_per_ohm_m_s": {"300 K": [0.029, 0.29, 2.7, 15], "600 K": [0.023, 0.23, 2.2, 13], "900 K": [0.017, 0.17, 1.6, 12]}, "conductivity_over_relaxation_time_by_axis_1e18_per_ohm_m_s": {"a": {"300 K": [0.043, 0.43, 4.1, 21], "600 K": [0.034, 0.34, 3.2, 19], "900 K": [0.025, 0.25, 2.4, 16]}, "c": {"300 K": [null, null, null, 2.1], "600 K": [0.00072, 0.0074, 0.087, 2.4], "900 K": [0.0015, 0.015, 0.16, 2.2]}}, "fermi_level_above_the_conduction_band_bottom_eV": {"300 K": [-0.11, -0.05, 0.03, 0.21], "600 K": [-0.26, -0.15, -0.01, 0.18], "900 K": [-0.45, -0.27, -0.09, 0.14]}, "conductivity_mass_in_electron_masses": {"300 K": [0.97, 0.98, 1.0, 1.9], "600 K": [1.2, 1.2, 1.3, 2.1], "900 K": [1.6, 1.6, 1.7, 2.4]}, "seebeck_mass_in_electron_masses": {"300 K": [1.5, 1.4, 1.3, 1.5], "600 K": [1.3, 1.3, 1.3, 1.6], "900 K": [1.4, 1.4, 1.4, 1.5]}, "highest_power_factor_over_relaxation_time_1e10_W_per_m_K2_s": {"300 K": 6.2, "600 K": 12, "900 K": 18}, "doping_at_that_power_factor_per_cm3": {"300 K": 7e+19, "600 K": 2e+20, "900 K": 5e+20}, "seebeck_coefficient_at_that_power_factor_microvolt_per_K": {"300 K": -174, "600 K": -167, "900 K": -161}, "gap_of_these_bands_eV": 3.86}, "ground_state": {"method": "r²SCAN+rVV10", "program": "dft", "energy_above_hull_meV_per_atom": 69, "magnetic_order": "none"}, "notes_on_the_results": {"notes": ["The bands are r²SCAN's, corrected by a fit to HSE06's own levels at 35 k-points. Near the edges the fit misses a point that is left out of it by about 2 meV, on average.", "The bands have a gap of 3.86 eV, against a gap of 2.82 eV in r²SCAN with spin–orbit coupling.", "Within 0.3 eV of their bottom, the conduction bands have minima at Γ (one valley) and at the zone-boundary point k = (0.5, 0, 0.5) (3 valleys, 0.24 eV higher). Here k is in the reciprocal axes of the conventional cell. Valleys with a barrier of under 15 meV between them count as one. Where two bands cross, the interpolation can make the crossing look like a valley.", "The sums count the calculated bands' states within 1.2 eV of the band edges, with BoltzTraP2's limit on the Fermi function's argument (fd._FD_XMAX) set to 60. For the second set, our script finds the mean squared velocity at each energy in bins of 0.005 meV, on up to eight randomly shifted k-meshes.", "BoltzTraP2 interpolated the bands from 269 k-points that symmetry leaves distinct, and misses further points near the edges by about 1 meV. The crystal's lattice planes lie up to 8.3 Å apart, so each k-point near a band edge was put on a line of 16 across the zone, at right angles to those planes. As a check, the sums were repeated with lines of half as many, and with a Fourier series that is smoother from one line to the next, each time with other random shifts. That changes the given tables of Seebeck coefficients and conductivities by 1% or less, with a coefficient's size taken as at least 86 μV/K and at most 500. The values along an axis are null wherever it conducts under 2% as well as the best, since the fit's errors of a few meV can exceed the bands' own dispersion along it.", "The values without an axis are for grains of all orientations side by side. It can conduct under 5% as well along c as it does at best, so the coefficient there is of little use."]}, "run_times": {"this_property": ["r²SCAN single point, 2 runs (15 atoms): 9 s (49 k-points) and 15 s (196 k-points) on 4 vCPUs (AMD EPYC).", "r²SCAN single point with band energies, 2 runs (15 atoms, 49 k-points): 8 s (bands at 8 k-points) and 11 s (bands at 35 k-points) on 4 vCPUs (AMD EPYC).", "r²SCAN+SOC single point with band energies, 6 runs (15 atoms, 49 k-points): from 7 s (bands at 5 k-points) to 38 s (bands at 109 k-points) on 16 vCPUs (Intel Xeon), summing to 1.7 min.", "Gaussian-process model of a hybrid's correction to the bands, 3 runs: 1 s each on 4 vCPUs (AMD EPYC), summing to 3 s.", "HSE06+SOC single point with band energies, 2 runs (15 atoms, 25 k-points, light settings): 2.0 min (bands at 12 k-points) and 4.0 min (bands at 18 k-points) on 16 vCPUs (Intel Xeon).", "r²SCAN+SOC single point with band energies, 2 runs (15 atoms, 49 k-points): 20 s (bands at 72 k-points) and 22 s (bands at 73 k-points) on 16 vCPUs (Intel Xeon).", "BoltzTraP2, band interpolation and Boltzmann transport, 3 runs (15 atoms, 11 bands): from 17 s (269 irreducible k-points) to 24 s (149 irreducible k-points) on 4 vCPUs (AMD EPYC), summing to 59 s.", "BoltzTraP2, band interpolation and search for valleys (15 atoms, 11 bands, 130 irreducible k-points): 3 s on 4 vCPUs (AMD EPYC).", "Together these used 2.3 vCPU-hours."]}}